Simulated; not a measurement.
{"formula": "Sc3Zr2NbN6", "space_group": "C2/m", "property": "optical response and colour of a metal", "method": {"name": "r²SCAN", "program": "dft", "known_error": "In our tests on 21 metals, its reflectance near 633 nm missed the measured one by 4 percentage points in the median, but by 19 to 28 in copper, TiN and AuAl₂, and in an earlier test by 38 in VN."}, "notes": ["The spectrum is that of independent particles, without local fields or spin–orbit coupling. The free electrons' damping isn't calculated, but taken as 0.1 eV. The transitions between bands are smeared by 0.1 eV, and their lifetimes, which would smooth peaks and dips, are left out.", "A reflectance is a flat surface's at normal incidence, and the colour is that of its mirror reflection in daylight. They and ε are means over polarisations. The film is free-standing and has that mean ε, and the sunlight is AM1.5G. The sphere is far smaller than the wavelength, and a value for a range is a mean over photon energy. The dip is the lowest clear local minimum from 390 to 750 nm, and its place is only rough.", "The lowest plasmon is taken as the first energy at which ε₁ rises through zero with an ε₂ under 2, or under 5 if that zero is sharp. The strongest peak of energy loss can lie far higher. Over 8 eV ε₁ often grazes zero, so the plasmon can be many eV wide, and another zero could have counted. Its energy hasn't been tested against measurement."], "values": {"unscreened_plasma_energy_of_free_electrons_eV": 5.24, "least_unscreened_plasma_energy_over_polarisations_eV": 4.52, "polarisation_of_plasmon_and_onset": "in the direction in which the crystal conducts best", "lowest_plasmon_eV": 14.58, "interband_onset_eV": null, "reflectance_percent": {"450 nm": 17, "550 nm": 63, "633 nm": 76, "650 nm": 77}, "permittivity_at_633_nm": {"ε1": -7.8, "ε2": 3.9}, "dip_in_reflectance": {"wavelength_nm": 400, "reflectance_percent": 11}, "interband_ε2": {"0.5 eV": 48, "0.75 eV": 38, "1 eV": 14, "1.25 eV": 24, "1.5 eV": 11, "2 eV": 3.3, "3 eV": 2.1, "5 eV": 5.8}, "plasmonic_quality_−ε1/ε2_at_633_nm": 2.0, "colour_CIELAB": {"L*": 82, "a*": 3, "b*": 52, "C*": 52}, "sunlight_absorbed_by_an_opaque_piece_percent": 35, "daylight_through_a_10_nm_film_percent": 71, "width_of_hyperbolic_range_eV": 0.0, "absorption_of_a_small_sphere_in_water_um2_per_um3": {"400 to 700 nm": 43, "700 to 1350 nm": 4.6}, "mean_interband_ε2_from_800_to_2500_nm": 29}, "structure": {"cell": {"a": 5.503, "b": 9.529, "c": 5.546, "beta": 109.37}, "sites": [["Sc", "2a", 0, 0, 0], ["Sc", "4g", 0, 0.3337, 0], ["Zr", "4h", 0, 0.1672, 0.5], ["Nb", "2d", 0, 0.5, 0.5], ["N", "4i", 0.2509, 0, 0.752], ["N", "8j", 0.2503, 0.1664, 0.2501]], "relaxed_in": "r²SCAN", "starting_structure": "a calculated one from the Alexandria database"}, "ground_state": {"method": "r²SCAN", "program": "dft", "energy_above_hull_meV_per_atom": 60, "magnetic_order": "none"}, "notes_on_the_results": {"notes": ["The free electrons' plasma energy is 5.24 eV (5.6 at 38° from a, 5.5 along b and 4.5 at 19° from c). The plasmon is given for light polarised in the direction in which the crystal conducts best. That polarisation's ε₁ first rises through zero at 2.65 eV, but with an ε₂ of 2.6 that is too damped to count as a plasmon. With such a loss a zero counts only if its width is under a fifth of its energy, and this one's width is 0.92 eV. The lowest zero that is sharp, or has little loss, is the plasmon at 14.58 eV.", "Up to 8 eV, the mean ε₂ of the transitions between bands has local peaks of 76 at 0.6 eV and 24 at 1.2 eV. For light polarised in the direction in which the crystal conducts best, the ε₂ of the transitions between bands is already over 1 at 0.3 eV, the lowest energy that is looked at, so no onset is given. A clear window, in which it stays under 1 just above the plasmon, is looked for only where the plasmon lies under 5 eV.", "At 633 nm, by axis, ε is −8.3 + 3.6i at 31° from a, −7.8 + 2.9i along b and −7.2 + 5.3i at 51° from c. Depending on the polarisation, the reflectance runs from 67 to 81%, a contrast of 14 points.", "Between 0.5 and 5 eV, a small sphere of it in water absorbs with its most prominent peak at 2.26 eV, where its cross-section for each volume is 111 μm² per μm³ and ε is −3.4 + 1.7i for the polarisation that absorbs most. The sphere's plasmon needs ε₁ near −3.5 and a small ε₂.", "From 1.01 eV to 1.24 eV, ε₁ is negative for one polarisation and positive for another, and that is the widest of several such stretches. But to count as hyperbolic it has to be larger in size than ε₂ in both, and no such range is 0.05 eV wide. Within that stretch it comes nearest at 1.08 eV, where ε is −34 + 17i along b and 12 + 12i perpendicular to the ab plane."]}, "run_times": {"this_property": ["r²SCAN single point with independent-particle optics (12 atoms, 8×8×8 k-mesh, 126 bands, k·p interpolation between the k-points): 56 s on 16 vCPUs (AMD EPYC)."]}}